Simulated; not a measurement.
{"fragment": "CH3OH", "formula": "CH4O", "covered_by": "PhEt*, 2 in the cell, or 1.2 a nm²", "abbreviations": {"PhEt": "ethylbenzene, C8H10"}, "face": "Mo(321)", "about": "Part of a network of reactions for the thermal atomic layer deposition of Mo on itself. The slab was cut from the crystal at rev-vdW-DF2's lattice (a = 3.149 Å), and is 8.2 Å thick, with its lowest 45% of atoms held. It has narrow (110) terraces, between close-packed steps. In rev-vdW-DF2's tests of this slab with Cl, CO and an adatom, a finer k-mesh than the energies' moved an energy of adsorption by up to 0.02 eV (0.9%), a wider cell (where the site was the same) by 0.010 eV (0.5%), and more held layers by 0.007 eV (0.4%), where the percentages are of those energies' mean size.", "method": "Plane-wave PAW DFT in our DFT code. rev-vdW-DF2 made the structures and vibrations, from starts that learned potentials proposed, and r²SCAN+rVV10, optB88-vdW and RPBE are single points on those structures. optB88-vdW is close kin to rev-vdW-DF2, so their agreement shows little. RPBE has no dispersion, so it binds large fragments too weakly, to the slab and to each other. A star marks what is adsorbed. Energies are electronic, with no zero-point energy unless they say so. PET-MAD ran with D3 dispersion. The slab is Mo99, with its lowest 45 atoms held, in a cell of 1.67 nm² by 27.5 Å, with a dipole correction. Its k-mesh is 2×2 shifted for structures and 2×2 shifted for energies, which are extrapolated from a Gaussian smearing of 0.2 eV. Each energy had a search for lower electronic states. rev-vdW-DF2's also tested for a magnet, and the other methods have spin only where it found one. In a bond or a structure the slab's atoms are marked (s) and the layer's (l), and z is from the slab's highest atom under the layer alone. Atoms count as bonded within 1.22 times the sum of their covalent radii plus 0.1 Å, and hollows of different stacking aren't told apart. Wavenumbers are with the slab held still, so by the reduced mass the stretch of a bond to one of its atoms is too low, by up to about half where that atom is much the lighter. The layer is held still too, so the stretch of a heavy atom's bond to one of its light atoms can be several times too low. The layer's copies are spectators, and whatever the equation names is added to them. Every structure has that same count, which stay whole on the slab but are arranged anew, and its energy is taken against the layer alone, as its own search arranged it, which needn't be the lowest way. What is added can squeeze the spectators into the rest of a small cell, which can cost more than on a wide face at this coverage. Only a metal atom that is added, bare or in a complex, may bond to spectators, and not if one of its ligands is their like. Any other bond to one counts as another species, and so as another step. Whether such a layer would form, or last at a process's temperature, isn't tested here.", "the_layer_alone_in_rev-vdW-DF2": {"copies_by_their_bonds": {"C to 1 Mo (×2); C to 2 Mo (×4)": 1, "C to 1 Mo (×3); C to 2 Mo (×4); H to 1 Mo": 1}}, "known_errors": ["Against 9 binding energies of H, O and small molecules on Ru, Rh and Ir, derived from measurements, the mean absolute error was 0.33 eV (29% of the mean size) in rev-vdW-DF2, 0.49 (43%) in r²SCAN+rVV10, 0.33 (29%) in optB88-vdW and 0.29 (25%) in RPBE. In rev-vdW-DF2, all of them were too strong. RPBE's error is mostly that of NH₃ and two alkanes, which it binds too weakly or not at all. In rev-vdW-DF2, 7 differences between them of over 0.2 eV (0.61 on average) were 25% off, and 100% had the right sign. So rev-vdW-DF2 missed our pass mark (0.2 eV and 25%, with differences under 50% off and 85% right in sign). Trends between faces are barely tested. No measured case had a halogen, a precursor or a large ligand, or was on Mo or a compound.", "That check is of clean faces. Among spectators only two values were checked, water's binding among O on Ru and CO's barrier to burning among O on Rh (with 0.44 of a layer, against the measured 0.5), and the mean absolute error was 0.18 eV (20% of the mean size) in rev-vdW-DF2, 0.33 (37%) in r²SCAN+rVV10, 0.18 (21%) in optB88-vdW and 0.27 (30%) in RPBE. These are too few for a pass.", "A lower arrangement may exist. A fragment that is no step's reactant has seldom had such a start.", "Of 161 random states and tops on covered faces, a search twice as long from another seed found one lower by over 0.1 eV for 29 (18%), by 1.12 eV at most, and only a higher one for 25. It found one for 1 of the 2 that had none.", "In 14 random cases with no spin in the narrower cells, VASP's r²SCAN+rVV10 gave the saddles' heights over their two ends within 0.008 eV of this program's on average (1.0% of their mean size), and 0.04 eV at worst."], "search": "The learned potential PET-MAD relaxed 65 starts, and then 32 changes to the lowest. Another learned potential relaxed the lowest again. DFT relaxed 4 of the proposed structures.", "reaction": "CH3OH(g) → CH3OH*", "its_energy_eV": {"covered": {"rev-vdW-DF2": -0.92, "r²SCAN+rVV10": -1.02, "optB88-vdW": -0.95, "RPBE": -0.2, "range": "0.82 eV, 106% of their mean size (0.10 eV without RPBE)", "signs": "agree"}, "clean": {"rev-vdW-DF2": -1.04, "r²SCAN+rVV10": -1.2, "optB88-vdW": -1.05, "RPBE": -0.45}}, "rise_from_the_clean_face_eV": {"rev-vdW-DF2": 0.12, "r²SCAN+rVV10": 0.18, "optB88-vdW": 0.09, "RPBE": 0.26, "range": "0.17 eV, 105% of their mean size (0.09 eV without RPBE)", "signs": "agree"}, "in_rev-vdW-DF2": {"bonded": "O to 1 Mo", "bonded_on_the_clean_face": "O to 2 Mo", "bonds_to_the_slab_Å": {"O5–Mo(s)": [2.27]}, "own_bonds_Å": {"C1–H2": 1.1, "C1–H3": 1.1, "C1–H4": 1.1, "C1–O5": 1.45, "O5–H6": 1.0}, "bader_charge_e": -0.08, "bader_charges_e": {"C1": 0.44, "H2": 0.02, "H3": 0.03, "H4": 0.02, "O5": -1.13, "H6": 0.53}, "work_function_eV": {"the_layer_alone": 3.6, "with_it": 3.44}, "wavenumbers_cm-1": "63 77 120 161 166 260 567 949 1057 1124 1297 1400 1430 1441 2921 2995 3043 3113", "to_the_nearest_spectators_Å": ["H2–H(l) 2.43", "H3–H(l) 2.88"], "structure_Å": "C1 0.00 0.00 2.73; H2 0.47 0.86 2.23; H3 0.75 -0.57 3.29; H4 -0.79 0.34 3.41; O5 -0.56 -0.90 1.75; H6 -1.23 -0.41 1.19; Mo(s) 0.61 -1.70 -0.03; H(l) -0.06 3.22 2.04; H(l) 3.41 0.14 2.44"}, "notes": ["Some of the clean face's values are from a cell of another width."], "run_times": ["a search for a fragment's layers with the learned potential PET-MAD (225 atoms): 5,498 s on 16 vCPUs (AMD EPYC).", "anneals by molecular dynamics, and relaxations with a learned potential, and not DFT (135 atoms): 91 s on one shared H100.", "relaxations with a learned potential, and not DFT, 2 runs (135 to 141 atoms): 1 to 2 s each on one shared H100.", "rev-vdW-DF2 relaxation of a slab in our DFT code, 8 runs (135 to 141 atoms): 321 to 758 s each on 16 vCPUs (AMD EPYC, Intel Xeon).", "rev-vdW-DF2 single point on a slab in our DFT code, with a search for lower electronic states, 4 runs (135 to 141 atoms): 79 to 1,090 s each on 16 vCPUs (AMD EPYC, Intel Xeon).", "a search for a fragment's poses with the learned potential PET-MAD (105 atoms): 168 s on 16 vCPUs (Intel Xeon).", "a search for a fragment's poses among spectators with the learned potential PET-MAD (141 atoms): 516 s on 16 vCPUs (Intel Xeon).", "r²SCAN+rVV10 single point on a slab in our DFT code, with a search for lower electronic states, 2 runs (135 to 141 atoms): 502 to 663 s each on 16 vCPUs (AMD EPYC, Intel Xeon).", "optB88-vdW single point on a slab in our DFT code, with a search for lower electronic states, 2 runs (135 to 141 atoms): 86 to 278 s each on 16 vCPUs (AMD EPYC, Intel Xeon).", "RPBE single point on a slab in our DFT code, with a search for lower electronic states, 2 runs (135 to 141 atoms): 60 to 172 s each on 16 vCPUs (AMD EPYC, Intel Xeon).", "rev-vdW-DF2 force constants of an adsorbate by finite differences in our DFT code (141 atoms): 2,661 s on 16 vCPUs (Intel Xeon)."]}